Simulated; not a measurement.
{"material": "amorphous Ga₀.₉Mg₀.₁O₁.₄₅ on Ge", "family": "amorphous insulators on silicon, germanium and other cubic channels", "design": {"channel": "Ge", "host": "Ga", "guest": "Mg", "share": 0.1, "nitrogen": 0}, "what": "one periodic stack of amorphous Ga₀.₉Mg₀.₁O₁.₄₅ and Ge(001), with two interfaces", "formula": "Ga56Mg6Ge88O106", "method": "A stack is periodic, with two abrupt interfaces on Ge(001), and has no native oxide, interlayer, hydrogen or fixed charge. The insulator has just enough extra anions to take the electrons of the faces' cut bonds. The insulator was melted and quenched between the faces by the learned potential PET-MAD, with every mass set to 25 u, under restraints that keep the channel whole, its back bonds free of anions, the anions apart and the film unpolarised. Then r²SCAN relaxed it for up to about eight steps at one k-point, with the channel's inner planes held, and lined up the two sides by the potentials at their atoms. The insulator's edges are medians over 6 cells of the glass alone, which PET-MAD quenched and r²SCAN relaxed. They are from PBE0 with 1/ε∞ of exact exchange, in one snapshot of PET-MAD's zero-point and 300 K vibrations. The channel's edges are HSE06's at r²SCAN's lattice, with the valence edge raised as spin–orbit coupling raises r²SCAN's. The code is our DFT code, but for the channel's lattice and spin–orbit shift and the glass's ε∞, which are VASP's.", "check_against_measurements": {"summary": "This method failed its check, against internal photoemission from one group on 12 channels and photoemission from seven groups on silicon. Between channels, a change in the insulator's conduction edge over the channel's valence edge was 0.68 eV off (root mean square), where 0.5 was allowed and predicting no change gives 0.70. A change of insulator was 0.69 eV off for electrons, against 0.64, and 0.87 for holes, against 0.92. Without silica, both were about twice as far off as predicting no change. Against internal photoemission, the conduction edges of insulators other than silica lay 0.5 eV too low on silicon, on average, and 0.5 eV too high on germanium. Barriers for holes were 0.7 eV too high on average, and Al₂O₃'s and HfO₂'s on silicon 0.9 to 2.3 eV too high. Nine of the alloy channels weren't compared, SiGe among them. The channel's gap, which the barrier for electrons subtracts, is unchecked, as are the density, the permittivity and the bonds.", "properties": {}}, "caveats": ["The potential feels no long-range field, and it sets where the ions near the interface end up, and so the interface's dipole. Melting eight pairs again in r²SCAN moved their mean barriers by up to 0.7 eV, and the standard errors leave that out.", "A stack has a gap if r²SCAN gives it over 0.3 eV at its one k-point. The others are averaged in, and the mean is unsound if they are the majority.", "By our own rule, a cell is partly crystallised if its cations' strongest Bragg peak is over half a perfect crystal's. Glassy ones have 0.15 to 0.4 of it, and some lie between.", "The hybrid's gaps of these glasses can miss those of real films by about 2 eV either way. Silica's is 9.9 eV against a measured 8.9 (Afanas'ev and Stesmans, 2000)."], "this_stack": {"electron_barrier_ev": -0.143, "hole_barrier_ev": 4.353, "r2scan_gap_at_one_k_point_ev": 0.362}, "mean_of_all_stacks": {"electron_barrier_ev": 0.499, "hole_barrier_ev": 3.71, "percent_with_a_gap": 90.0}, "partly_crystallised": false, "strongest_bragg_peak_of_the_cations": 0.234, "mean_atom_of_the_channel_faces": {"bonds_to_insulator_anions": 2.062, "bonds_to_insulator_cations": 0.0, "bonds_along_the_face": 0.0, "share_with_under_four_bonds": 0.0}, "largest_force_left_ev_angstrom": 0.265, "quench_ps": 14.4, "structure_from_learned_potential": {"lattice_angstrom": [[11.361, 0.0, 0.0], [0.0, 11.361, 0.0], [0.0, 0.0, 33.68]], "sites_fractional": [["Ge", 0.9982, 0.0227, 0.4196], ["Ge", 0.2342, 0.2078, 0.4274], ["Ge", 0.0127, 0.5231, 0.4245], ["Ge", 0.2163, 0.7429, 0.4323], ["Ge", 0.531, 0.0297, 0.4214], ["Ge", 0.7423, 0.2258, 0.4148], ["Ge", 0.5246, 0.5161, 0.4196], ["Ge", 0.7503, 0.7124, 0.4292], ["Ge", 0.1325, 0.3724, 0.3874], ["Ge", 0.3809, 0.1229, 0.3791], ["Ge", 0.1199, 0.8768, 0.3828], ["Ge", 0.3667, 0.6321, 0.3866], ["Ge", 0.6269, 0.3735, 0.3775], ["Ge", 0.8765, 0.1236, 0.3717], ["Ge", 0.636, 0.8676, 0.3869], ["Ge", 0.8776, 0.6232, 0.3782], ["Ge", 0.0063, 0.2589, 0.3383], ["Ge", 0.2498, 0.9964, 0.3391], ["Ge", 0.0015, 0.753, 0.3382], ["Ge", 0.252, 0.5001, 0.3415], ["Ge", 0.4982, 0.2526, 0.3368], ["Ge", 0.7472, 0.9905, 0.3376], ["Ge", 0.4988, 0.7527, 0.3421], ["Ge", 0.7517, 0.4988, 0.3369], ["Ge", 0.125, 0.125, 0.2952], ["Ge", 0.375, 0.375, 0.2952], ["Ge", 0.125, 0.625, 0.2952], ["Ge", 0.375, 0.875, 0.2952], ["Ge", 0.625, 0.125, 0.2952], ["Ge", 0.875, 0.375, 0.2952], ["Ge", 0.625, 0.625, 0.2952], ["Ge", 0.875, 0.875, 0.2952], ["Ge", 0.0, 0.0, 0.253], ["Ge", 0.25, 0.25, 0.253], ["Ge", 0.0, 0.5, 0.253], ["Ge", 0.25, 0.75, 0.253], ["Ge", 0.5, 0.0, 0.253], ["Ge", 0.75, 0.25, 0.253], ["Ge", 0.5, 0.5, 0.253], ["Ge", 0.75, 0.75, 0.253], ["Ge", 0.125, 0.375, 0.2108], ["Ge", 0.375, 0.125, 0.2108], ["Ge", 0.125, 0.875, 0.2108], ["Ge", 0.375, 0.625, 0.2108], ["Ge", 0.625, 0.375, 0.2108], ["Ge", 0.875, 0.125, 0.2108], ["Ge", 0.625, 0.875, 0.2108], ["Ge", 0.875, 0.625, 0.2108], ["Ge", 0.0, 0.25, 0.1687], ["Ge", 0.25, 0.0, 0.1687], ["Ge", 0.0, 0.75, 0.1687], ["Ge", 0.25, 0.5, 0.1687], ["Ge", 0.5, 0.25, 0.1687], ["Ge", 0.75, 0.0, 0.1687], ["Ge", 0.5, 0.75, 0.1687], ["Ge", 0.75, 0.5, 0.1687], ["Ge", 0.125, 0.125, 0.1265], ["Ge", 0.375, 0.375, 0.1265], ["Ge", 0.125, 0.625, 0.1265], ["Ge", 0.375, 0.875, 0.1265], ["Ge", 0.625, 0.125, 0.1265], ["Ge", 0.875, 0.375, 0.1265], ["Ge", 0.625, 0.625, 0.1265], ["Ge", 0.875, 0.875, 0.1265], ["Ge", 0.0087, 0.9914, 0.0825], ["Ge", 0.2612, 0.2428, 0.0845], ["Ge", 0.0031, 0.4973, 0.0851], ["Ge", 0.2515, 0.754, 0.0829], ["Ge", 0.5089, 0.9989, 0.0814], ["Ge", 0.7529, 0.2489, 0.0831], ["Ge", 0.5028, 0.5018, 0.0847], ["Ge", 0.7608, 0.747, 0.0838], ["Ge", 0.1397, 0.3775, 0.0472], ["Ge", 0.396, 0.1366, 0.0375], ["Ge", 0.126, 0.8606, 0.0348], ["Ge", 0.391, 0.64, 0.043], ["Ge", 0.6357, 0.3875, 0.0425], ["Ge", 0.8952, 0.1326, 0.0437], ["Ge", 0.6519, 0.883, 0.041], ["Ge", 0.9035, 0.6359, 0.041], ["Ge", 0.0476, 0.2353, 0.0036], ["Ge", 0.2579, 0.013, 0.9987], ["Ge", 0.0439, 0.6886, 0.9787], ["Ge", 0.26, 0.5087, 0.0077], ["Ge", 0.4778, 0.3151, 0.9969], ["Ge", 0.7721, 0.0225, 0.9986], ["Ge", 0.5509, 0.7339, 0.0014], ["Ge", 0.7605, 0.522, 0.0016], ["Ga", 0.0872, 0.4496, 0.5405], ["Ga", 0.856, 0.4215, 0.6865], ["Ga", 0.6192, 0.7044, 0.8729], ["O", 0.788, 0.611, 0.6101], ["O", 0.3959, 0.9086, 0.8044], ["Mg", 0.0762, 0.7696, 0.8782], ["Ga", 0.6662, 0.5656, 0.5798], ["O", 0.1766, 0.3424, 0.7689], ["O", 0.8314, 0.7364, 0.4731], ["O", 0.1431, 0.9365, 0.6601], ["O", 0.3586, 0.4098, 0.9821], ["O", 0.8626, 0.5655, 0.8011], ["O", 0.3787, 0.5633, 0.6572], ["Ga", 0.2843, 0.8836, 0.6849], ["Ga", 0.1041, 0.4382, 0.7304], ["O", 0.0939, 0.1011, 0.8188], ["Ga", 0.972, 0.6663, 0.4983], ["Ga", 0.6534, 0.4209, 0.9231], ["Mg", 0.4952, 0.999, 0.8454], ["Ga", 0.5948, 0.8076, 0.5573], ["Ga", 0.4867, 0.5485, 0.7903], ["O", 0.1634, 0.2722, 0.8722], ["O", 0.1179, 0.111, 0.4398], ["Ga", 0.0934, 0.0879, 0.6451], ["O", 0.7499, 0.8519, 0.5518], ["O", 0.0005, 0.5805, 0.5427], ["Ga", 0.8275, 0.9559, 0.5833], ["O", 0.7212, 0.3504, 0.5146], ["O", 0.342, 0.0146, 0.7126], ["O", 0.7508, 0.7894, 0.7669], ["Ga", 0.8226, 0.2795, 0.8606], ["O", 0.9862, 0.9091, 0.5955], ["O", 0.5876, 0.6827, 0.6786], ["Ga", 0.8593, 0.8022, 0.7271], ["Ga", 0.485, 0.9133, 0.9265], ["O", 0.3355, 0.9633, 0.9488], ["Mg", 0.8285, 0.4093, 0.781], ["O", 0.5143, 0.7902, 0.5124], ["O", 0.24, 0.8258, 0.8747], ["Ga", 0.4098, 0.4072, 0.6715], ["O", 0.4506, 0.5718, 0.7377], ["O", 0.3636, 0.2855, 0.7075], ["O", 0.7432, 0.154, 0.734], ["O", 0.8926, 0.9914, 0.8068], ["Ga", 0.0594, 0.2408, 0.7837], ["Ga", 0.3558, 0.7839, 0.8385], ["Ga", 0.8848, 0.1041, 0.7156], ["O", 0.5339, 0.7873, 0.9525], ["O", 0.3862, 0.4125, 0.7977], ["Ga", 0.0229, 0.9925, 0.7717], ["O", 0.5302, 0.9237, 0.5911], ["O", 0.0066, 0.8209, 0.513], ["O", 0.9167, 0.1624, 0.8812], ["O", 0.8588, 0.9526, 0.9624], ["O", 0.4843, 0.4412, 0.4637], ["Ga", 0.2222, 0.2655, 0.605], ["O", 0.5658, 0.4006, 0.6895], ["Ga", 0.5637, 0.0687, 0.6164], ["Ga", 0.7537, 0.9036, 0.81], ["Ga", 0.0527, 0.3827, 0.8571], ["O", 0.2096, 0.8651, 0.5794], ["Ga", 0.9702, 0.0372, 0.8537], ["O", 0.268, 0.8041, 0.4758], ["O", 0.5434, 0.1465, 0.6684], ["O", 0.5467, 0.2331, 0.7558], ["Ga", 0.1368, 0.7455, 0.7578], ["O", 0.0769, 0.799, 0.9417], ["Mg", 0.0619, 0.2008, 0.9167], ["O", 0.1677, 0.5913, 0.9746], ["O", 0.7433, 0.2815, 0.8121], ["Ga", 0.7124, 0.2926, 0.5657], ["O", 0.971, 0.5063, 0.66], ["Ga", 0.9869, 0.1669, 0.5507], ["O", 0.9112, 0.4077, 0.884], ["Ga", 0.2458, 0.9671, 0.902], ["O", 0.333, 0.0637, 0.8685], ["Ga", 0.8703, 0.5509, 0.9114], ["Ga", 0.6233, 0.2467, 0.7023], ["O", 0.1628, 0.9194, 0.7652], ["O", 0.8525, 0.2835, 0.4452], ["O", 0.7802, 0.4428, 0.9559], ["O", 0.4359, 0.9973, 0.4598], ["O", 0.9316, 0.5039, 0.4698], ["O", 0.5804, 0.6282, 0.826], ["Ga", 0.3692, 0.1439, 0.6737], ["O", 0.4671, 0.3908, 0.5354], ["O", 0.2953, 0.2222, 0.478], ["O", 0.6426, 0.0252, 0.812], ["O", 0.1036, 0.679, 0.6412], ["O", 0.6575, 0.517, 0.7675], ["Ga", 0.5891, 0.4628, 0.5049], ["O", 0.9561, 0.8968, 0.8785], ["O", 0.1468, 0.4159, 0.595], ["O", 0.7727, 0.2885, 0.6717], ["Ga", 0.3877, 0.2823, 0.762], ["O", 0.945, 0.3946, 0.7331], ["O", 0.8812, 0.0472, 0.5414], ["Mg", 0.8528, 0.8995, 0.5007], ["O", 0.1937, 0.4675, 0.6858], ["Mg", 0.3027, 0.6016, 0.7097], ["Ga", 0.823, 0.1795, 0.6337], ["Ga", 0.724, 0.6484, 0.7978], ["Ga", 0.1244, 0.5081, 0.6379], ["O", 0.5524, 0.683, 0.5944], ["O", 0.1034, 0.035, 0.9126], ["O", 0.2538, 0.7619, 0.7183], ["O", 0.5834, 0.1923, 0.579], ["O", 0.7383, 0.777, 0.8435], ["O", 0.2948, 0.2441, 0.555], ["O", 0.9919, 0.3138, 0.5247], ["Ga", 0.6211, 0.1689, 0.9277], ["O", 0.9973, 0.7097, 0.7276], ["Ga", 0.3997, 0.8819, 0.4953], ["O", 0.847, 0.7692, 0.6729], ["Ga", 0.4851, 0.3241, 0.5844], ["Ga", 0.0845, 0.9172, 0.5453], ["O", 0.6915, 0.5705, 0.8987], ["O", 0.1245, 0.5119, 0.8366], ["Ga", 0.3276, 0.3585, 0.51], ["O", 0.6431, 0.6006, 0.4406], ["Ga", 0.1084, 0.8273, 0.6198], ["O", 0.9186, 0.9492, 0.7296], ["Ga", 0.3624, 0.9328, 0.5917], ["O", 0.178, 0.5719, 0.756], ["O", 0.6903, 0.2824, 0.8944], ["O", 0.7646, 0.5505, 0.697], ["Ga", 0.2654, 0.1155, 0.5217], ["Ga", 0.9932, 0.6167, 0.8254], ["O", 0.3205, 0.1513, 0.7901], ["O", 0.6671, 0.1146, 0.9757], ["O", 0.4922, 0.8212, 0.8746], ["O", 0.5403, 0.3106, 0.9465], ["O", 0.0032, 0.2911, 0.9591], ["O", 0.9433, 0.1193, 0.665], ["O", 0.9623, 0.3256, 0.8148], ["O", 0.6359, 0.1353, 0.4398], ["Ga", 0.9744, 0.6641, 0.6747], ["O", 0.9637, 0.6412, 0.878], ["O", 0.5559, 0.0408, 0.9023], ["Ga", 0.2482, 0.5079, 0.8014], ["O", 0.364, 0.8211, 0.6414], ["O", 0.6372, 0.6107, 0.987], ["O", 0.6604, 0.5849, 0.5272], ["O", 0.2125, 0.1915, 0.657], ["O", 0.0184, 0.1401, 0.7451], ["O", 0.353, 0.9879, 0.5363], ["O", 0.3481, 0.6366, 0.8159], ["O", 0.112, 0.0668, 0.526], ["O", 0.0758, 0.745, 0.8096], ["O", 0.6277, 0.4101, 0.5939], ["O", 0.3865, 0.0668, 0.6232], ["Ga", 0.8703, 0.3636, 0.4908], ["Ga", 0.6014, 0.5443, 0.7149], ["Ga", 0.7317, 0.6623, 0.6555], ["O", 0.9176, 0.6196, 0.9582], ["Ga", 0.2391, 0.1601, 0.84], ["Ga", 0.9828, 0.929, 0.9314], ["O", 0.0829, 0.1665, 0.5967], ["O", 0.1576, 0.1285, 0.9846], ["O", 0.21, 0.4587, 0.5067], ["O", 0.091, 0.6477, 0.4493], ["Ga", 0.6691, 0.1649, 0.7845], ["O", 0.3778, 0.3273, 0.6245], ["Ga", 0.4658, 0.6918, 0.6404], ["O", 0.8957, 0.9801, 0.453], ["O", 0.8532, 0.2516, 0.587], ["O", 0.739, 0.0423, 0.6216], ["Ga", 0.3109, 0.9939, 0.7676]]}, "structure_after_r2scan": {"lattice_angstrom": [[11.361, 0.0, 0.0], [0.0, 11.361, 0.0], [0.0, 0.0, 33.68]], "sites_fractional": [["Ge", 0.9914, 0.0193, 0.4181], ["Ge", 0.2243, 0.2056, 0.4253], ["Ge", 0.0038, 0.5202, 0.4216], ["Ge", 0.2035, 0.7391, 0.4273], ["Ge", 0.5266, 0.0173, 0.4221], ["Ge", 0.7323, 0.222, 0.4152], ["Ge", 0.5144, 0.5175, 0.4187], ["Ge", 0.7397, 0.7105, 0.4244], ["Ge", 0.1275, 0.3708, 0.3867], ["Ge", 0.3749, 0.1155, 0.381], ["Ge", 0.1099, 0.875, 0.3808], ["Ge", 0.361, 0.6316, 0.3849], ["Ge", 0.62, 0.3722, 0.379], ["Ge", 0.8715, 0.1262, 0.3722], ["Ge", 0.6336, 0.8679, 0.3843], ["Ge", 0.8714, 0.619, 0.3759], ["Ge", 0.0026, 0.2566, 0.3373], ["Ge", 0.2458, 0.9935, 0.3384], ["Ge", 0.9968, 0.7492, 0.3363], ["Ge", 0.2494, 0.4979, 0.3402], ["Ge", 0.4939, 0.2475, 0.3376], ["Ge", 0.747, 0.9915, 0.3364], ["Ge", 0.4974, 0.7514, 0.3404], ["Ge", 0.7454, 0.4933, 0.336], ["Ge", 0.125, 0.125, 0.2952], ["Ge", 0.375, 0.375, 0.2952], ["Ge", 0.125, 0.625, 0.2952], ["Ge", 0.375, 0.875, 0.2952], ["Ge", 0.625, 0.125, 0.2952], ["Ge", 0.875, 0.375, 0.2952], ["Ge", 0.625, 0.625, 0.2952], ["Ge", 0.875, 0.875, 0.2952], ["Ge", 0.0, 0.0, 0.253], ["Ge", 0.25, 0.25, 0.253], ["Ge", 0.0, 0.5, 0.253], ["Ge", 0.25, 0.75, 0.253], ["Ge", 0.5, 0.0, 0.253], ["Ge", 0.75, 0.25, 0.253], ["Ge", 0.5, 0.5, 0.253], ["Ge", 0.75, 0.75, 0.253], ["Ge", 0.125, 0.375, 0.2108], ["Ge", 0.375, 0.125, 0.2108], ["Ge", 0.125, 0.875, 0.2108], ["Ge", 0.375, 0.625, 0.2108], ["Ge", 0.625, 0.375, 0.2108], ["Ge", 0.875, 0.125, 0.2108], ["Ge", 0.625, 0.875, 0.2108], ["Ge", 0.875, 0.625, 0.2108], ["Ge", 0.0, 0.25, 0.1687], ["Ge", 0.25, 0.0, 0.1687], ["Ge", 0.0, 0.75, 0.1687], ["Ge", 0.25, 0.5, 0.1687], ["Ge", 0.5, 0.25, 0.1687], ["Ge", 0.75, 0.0, 0.1687], ["Ge", 0.5, 0.75, 0.1687], ["Ge", 0.75, 0.5, 0.1687], ["Ge", 0.125, 0.125, 0.1265], ["Ge", 0.375, 0.375, 0.1265], ["Ge", 0.125, 0.625, 0.1265], ["Ge", 0.375, 0.875, 0.1265], ["Ge", 0.625, 0.125, 0.1265], ["Ge", 0.875, 0.375, 0.1265], ["Ge", 0.625, 0.625, 0.1265], ["Ge", 0.875, 0.875, 0.1265], ["Ge", 0.0038, 0.9929, 0.0822], ["Ge", 0.2542, 0.2471, 0.0838], ["Ge", 0.9965, 0.5004, 0.0842], ["Ge", 0.249, 0.7561, 0.0841], ["Ge", 0.5017, 0.0032, 0.0821], ["Ge", 0.7505, 0.2495, 0.0834], ["Ge", 0.5036, 0.5016, 0.0855], ["Ge", 0.7565, 0.7496, 0.0834], ["Ge", 0.1284, 0.3772, 0.0449], ["Ge", 0.383, 0.1341, 0.0363], ["Ge", 0.1209, 0.8586, 0.0356], ["Ge", 0.3876, 0.6389, 0.0459], ["Ge", 0.6255, 0.3799, 0.0414], ["Ge", 0.8833, 0.129, 0.0422], ["Ge", 0.6376, 0.8834, 0.0419], ["Ge", 0.888, 0.6313, 0.038], ["Ge", 0.0318, 0.233, 0.0021], ["Ge", 0.2396, 0.0118, 0.9991], ["Ge", 0.0441, 0.6837, 0.9847], ["Ge", 0.2595, 0.5112, 0.0103], ["Ge", 0.4641, 0.3104, 0.9979], ["Ge", 0.7506, 0.0191, 0.9991], ["Ge", 0.5326, 0.7395, 0.0018], ["Ge", 0.7351, 0.5221, 0.0007], ["Ga", 0.0597, 0.4463, 0.54], ["Ga", 0.8034, 0.4141, 0.6835], ["Ga", 0.5594, 0.692, 0.8694], ["O", 0.7724, 0.6243, 0.6147], ["O", 0.3474, 0.896, 0.8013], ["Mg", 0.0394, 0.7448, 0.8885], ["Ga", 0.6609, 0.5607, 0.5825], ["O", 0.117, 0.3349, 0.7671], ["O", 0.8129, 0.7348, 0.47], ["O", 0.1024, 0.9261, 0.6564], ["O", 0.3542, 0.4136, 0.9828], ["O", 0.8081, 0.5457, 0.8065], ["O", 0.3324, 0.5486, 0.6554], ["Ga", 0.2403, 0.8704, 0.6812], ["Ga", 0.0467, 0.4303, 0.7276], ["O", 0.0479, 0.0809, 0.8171], ["Ga", 0.9505, 0.6628, 0.4946], ["Ga", 0.6159, 0.4202, 0.9198], ["Mg", 0.4514, 0.9841, 0.8434], ["Ga", 0.5645, 0.7905, 0.5574], ["Ga", 0.4286, 0.5404, 0.7887], ["O", 0.1236, 0.2588, 0.8661], ["O", 0.1138, 0.1041, 0.439], ["Ga", 0.0531, 0.0775, 0.6417], ["O", 0.7142, 0.8441, 0.5488], ["O", 0.9658, 0.5732, 0.5394], ["Ga", 0.7911, 0.9507, 0.5795], ["O", 0.6975, 0.3716, 0.5156], ["O", 0.3005, 0.9988, 0.7093], ["O", 0.71, 0.7705, 0.7651], ["Ga", 0.787, 0.2615, 0.8569], ["O", 0.9504, 0.9077, 0.5926], ["O", 0.5288, 0.6789, 0.6845], ["Ga", 0.8148, 0.7822, 0.7237], ["Ga", 0.4497, 0.9114, 0.9256], ["O", 0.3, 0.9578, 0.9467], ["Mg", 0.7746, 0.3979, 0.7794], ["O", 0.4339, 0.7662, 0.5292], ["O", 0.1904, 0.8158, 0.8726], ["Ga", 0.3648, 0.3934, 0.6714], ["O", 0.3989, 0.5472, 0.7355], ["O", 0.3186, 0.2704, 0.7059], ["O", 0.6993, 0.1369, 0.7308], ["O", 0.8473, 0.9695, 0.8074], ["Ga", 0.0103, 0.2228, 0.7823], ["Ga", 0.305, 0.7748, 0.836], ["Ga", 0.8414, 0.0832, 0.7131], ["O", 0.5087, 0.7938, 0.9531], ["O", 0.3336, 0.3993, 0.795], ["Ga", 0.9755, 0.9708, 0.7715], ["O", 0.4988, 0.9157, 0.5891], ["O", 0.9809, 0.815, 0.5121], ["O", 0.8685, 0.1381, 0.8788], ["O", 0.831, 0.9345, 0.9649], ["O", 0.4679, 0.4515, 0.464], ["Ga", 0.1869, 0.2581, 0.6029], ["O", 0.5219, 0.3867, 0.6879], ["Ga", 0.5256, 0.062, 0.6133], ["Ga", 0.7074, 0.884, 0.808], ["Ga", 0.018, 0.3721, 0.8511], ["O", 0.1746, 0.8587, 0.5771], ["Ga", 0.9282, 0.0109, 0.8537], ["O", 0.2464, 0.8145, 0.4695], ["O", 0.5015, 0.1334, 0.666], ["O", 0.5034, 0.2183, 0.7538], ["Ga", 0.0754, 0.7284, 0.7481], ["O", 0.0487, 0.7929, 0.945], ["Mg", 0.0086, 0.1978, 0.9114], ["O", 0.1882, 0.6178, 0.9793], ["O", 0.6985, 0.2621, 0.8096], ["Ga", 0.682, 0.2898, 0.563], ["O", 0.9219, 0.4844, 0.655], ["Ga", 0.951, 0.1631, 0.5482], ["O", 0.8959, 0.3751, 0.8866], ["Ga", 0.2042, 0.9574, 0.9013], ["O", 0.2905, 0.0481, 0.8655], ["Ga", 0.8879, 0.5091, 0.9192], ["Ga", 0.5809, 0.2325, 0.7002], ["O", 0.1163, 0.9038, 0.7601], ["O", 0.8349, 0.2661, 0.4508], ["O", 0.7515, 0.4632, 0.9494], ["O", 0.475, 0.9606, 0.4665], ["O", 0.9132, 0.503, 0.4654], ["O", 0.5241, 0.6338, 0.8179], ["Ga", 0.3293, 0.1275, 0.6708], ["O", 0.4393, 0.3975, 0.5367], ["O", 0.2813, 0.2212, 0.4769], ["O", 0.5962, 0.0061, 0.8082], ["O", 0.0423, 0.6664, 0.6331], ["O", 0.6185, 0.5011, 0.7643], ["Ga", 0.5612, 0.4776, 0.5068], ["O", 0.9242, 0.8749, 0.8811], ["O", 0.1138, 0.4101, 0.5937], ["O", 0.7265, 0.2766, 0.669], ["Ga", 0.346, 0.2678, 0.7601], ["O", 0.8879, 0.3892, 0.731], ["O", 0.8451, 0.0431, 0.538], ["Mg", 0.8304, 0.8968, 0.4969], ["O", 0.1436, 0.4531, 0.6838], ["Mg", 0.2519, 0.5848, 0.7075], ["Ga", 0.7844, 0.1707, 0.6317], ["Ga", 0.6757, 0.6334, 0.7958], ["Ga", 0.076, 0.4989, 0.6365], ["O", 0.5484, 0.6787, 0.6065], ["O", 0.0636, 0.0312, 0.9115], ["O", 0.2025, 0.7456, 0.7119], ["O", 0.5511, 0.1948, 0.5783], ["O", 0.6881, 0.7619, 0.843], ["O", 0.2588, 0.2411, 0.553], ["O", 0.9626, 0.3133, 0.5249], ["Ga", 0.5952, 0.162, 0.9255], ["O", 0.9445, 0.6871, 0.7144], ["Ga", 0.3742, 0.8732, 0.4955], ["O", 0.7811, 0.7753, 0.67], ["Ga", 0.459, 0.3294, 0.5856], ["Ga", 0.056, 0.9161, 0.5427], ["O", 0.5881, 0.5542, 0.8937], ["O", 0.0741, 0.5089, 0.8324], ["Ga", 0.3011, 0.3558, 0.5111], ["O", 0.6293, 0.6062, 0.44], ["Ga", 0.0681, 0.817, 0.6161], ["O", 0.8716, 0.9305, 0.7291], ["Ga", 0.3309, 0.9214, 0.5864], ["O", 0.1269, 0.5614, 0.7519], ["O", 0.6626, 0.2792, 0.8927], ["O", 0.7097, 0.5443, 0.6889], ["Ga", 0.231, 0.1153, 0.5184], ["Ga", 0.9388, 0.6158, 0.8256], ["O", 0.2705, 0.1378, 0.7858], ["O", 0.6481, 0.1055, 0.9724], ["O", 0.4414, 0.8152, 0.8729], ["O", 0.5219, 0.3025, 0.9471], ["O", 0.9766, 0.2828, 0.9579], ["O", 0.9035, 0.1076, 0.6631], ["O", 0.9133, 0.3094, 0.8138], ["O", 0.625, 0.1303, 0.4383], ["Ga", 0.893, 0.6496, 0.6576], ["O", 0.9265, 0.6208, 0.8801], ["O", 0.5189, 0.0378, 0.9], ["Ga", 0.1953, 0.4955, 0.7971], ["O", 0.3239, 0.8094, 0.6381], ["O", 0.6206, 0.6193, 0.9866], ["O", 0.6229, 0.6032, 0.533], ["O", 0.1761, 0.1782, 0.6536], ["O", 0.9685, 0.1215, 0.7447], ["O", 0.3175, 0.9869, 0.5324], ["O", 0.2928, 0.6263, 0.813], ["O", 0.0781, 0.0663, 0.5238], ["O", 0.9982, 0.7373, 0.7971], ["O", 0.6083, 0.4103, 0.5942], ["O", 0.3492, 0.056, 0.6189], ["Ga", 0.8479, 0.3703, 0.4898], ["Ga", 0.5552, 0.5315, 0.7138], ["Ga", 0.6617, 0.677, 0.653], ["O", 0.9658, 0.5667, 0.9607], ["Ga", 0.195, 0.1412, 0.8367], ["Ga", 0.9534, 0.9214, 0.9334], ["O", 0.0451, 0.1615, 0.5946], ["O", 0.1364, 0.1212, 0.9845], ["O", 0.1827, 0.4551, 0.5063], ["O", 0.0785, 0.6454, 0.4462], ["Ga", 0.6257, 0.1458, 0.7816], ["O", 0.344, 0.3195, 0.6228], ["Ga", 0.4189, 0.6798, 0.6427], ["O", 0.8867, 0.9768, 0.451], ["O", 0.819, 0.2429, 0.5851], ["O", 0.7009, 0.0358, 0.6178], ["Ga", 0.2626, 0.9786, 0.764]]}, "definitions": "The barrier for holes is the channel's valence edge less the insulator's, and that for electrons is the insulator's conduction edge less the channel's. By our own rule, the glass's valence edge passes over one filled level for every 20 anions, which in oxides usually puts it 0.2 to 0.7 eV under the highest, and with nitrogen can put it further. Its conduction edge passes over up to as many empty levels that are spread over fewer than ten atoms.", "run_times": ["r²SCAN and HSE06 on the channel's crystal in our DFT code (8 atoms): 44 s on 16 vCPUs (Intel Xeon).", "melt, quench and vibrations of the glass with PET-MAD, 6 runs (125 atoms): 1,055 to 1,255 s each on 4 vCPUs (Intel Xeon).", "r²SCAN relaxation of the glass in our DFT code, 6 runs (125 atoms): 165 to 654 s each on 16 vCPUs (AMD EPYC, Intel Xeon).", "levels of the glass in our DFT code, once with HSE06 and twice with dielectric-dependent PBE0, 6 runs (125 atoms): 412 to 789 s each on 16 vCPUs (AMD EPYC, Intel Xeon).", "melt and quench of the insulator on the channel with PET-MAD, 10 runs (256 atoms): 844 to 1,543 s each on 16 vCPUs (AMD EPYC, Intel Xeon).", "r²SCAN relaxation of the stack in our DFT code, 10 runs (256 atoms): 254 to 946 s each on 16 vCPUs (AMD EPYC, Intel Xeon)."]}